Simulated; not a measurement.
{"formula": "NbNi12Sn3", "space_group": "P4/mmm", "property": "orbital make-up of the electronic states", "method": {"name": "r²SCAN, with Löwdin's projections of the states", "program": "our DFT code", "known_error": "In our tests on 61 crystals, our DFT code and VASP agreed within 0.05 eV on a centre and 1 point on a share nine times in ten, but another choice of orbitals often changes a share by 10 to 60% of itself, and typically moves a centre by 0.1 eV, or by 0.3 for an early metal's d and 0.7 for a metal's p."}, "notes": ["Our DFT code projects the states on free atoms' orbitals, made orthogonal by Löwdin's method, and our own script averages over energy, so counts and shares are approximate.", "A shell's centre is the mean energy of the middle 80% of its filled states, over all its element's atoms, and its marks are the means around their 10% and 90% points. Its count includes its share of the bonds, so a formally empty shell has one too.", "Energies are from the Fermi level, and states are counted down to −12 eV, or −17 for Nb 4d, Sn 5s and Sn 5p. A shell may have gaps between its marks, so its centre is a mean and needn't be a level. Weight in a distant band can pull a mark far out, and the centre too.", "Densities of states are of both spins, and are converged to about 5%, except beside narrow peaks and in dips. Those at the Fermi level are averaged over about 0.1 eV, so beside a steep edge they take in its tail.", "The rest of the states lies in shells that aren't named, such as most elements' outer s, or in no orbital, as between the atoms. Most metals' empty p shells aren't projected on, so their neighbours' counts and shares take in part of that weight.", "These states are calculated without spin–orbit coupling, which would split Sn 5p."], "values": {"filled_shells": {"Nb 4d": {"electrons_per_atom": 4.3, "centre_eV": -3.73, "lower_mark_eV": -5.4, "upper_mark_eV": -1.6}, "Ni 3d": {"electrons_per_atom": 8.9, "centre_eV": -2.1, "lower_mark_eV": -3.8, "upper_mark_eV": -0.8}, "Sn 5s": {"electrons_per_atom": 1.5, "centre_eV": -8.79, "lower_mark_eV": -10.9, "upper_mark_eV": -3.4}, "Sn 5p": {"electrons_per_atom": 3.0, "centre_eV": -4.74, "lower_mark_eV": -7.4, "upper_mark_eV": -2.1}}, "states_at_the_fermi_level_per_eV_per_atom": 0.23, "mean_states_per_eV_per_atom_in_ranges_from_the_fermi_level": {"−1.5 to 0 eV": 1.62, "−0.3 to 0 eV": 0.24, "0 to 0.3 eV": 0.49, "0 to 1.5 eV": 0.57}, "shares_at_the_fermi_level_percent": {"Ni 3d": 75, "Sn 5p": 16, "Nb 4d": 4, "the rest": 5}, "states_at_the_fermi_level_per_eV_per_atom_of_its_element": {"Nb 4d": 0.15, "Ni 3d": 0.23, "Sn 5s": 0.003, "Sn 5p": 0.19}}, "structure": {"cell": {"a": 3.681, "c": 14.659}, "sites": [["Nb", "1a", 0, 0, 0], ["Ni", "1c", 0.5, 0.5, 0], ["Ni", "1d", 0.5, 0.5, 0.5], ["Ni", "2h", 0.5, 0.5, 0.2466], ["Ni", "4i", 0, 0.5, 0.1197], ["Ni", "4i", 0, 0.5, 0.3738], ["Sn", "1b", 0, 0, 0.5], ["Sn", "2g", 0, 0, 0.2495]], "relaxed_in": "r²SCAN", "starting_structure": "a calculated one, made by putting other elements into a structure from the Materials Project or the Crystallography Open Database and relaxing it with the learned potential PET-OMat"}, "ground_state": {"method": "r²SCAN", "program": "our DFT code", "energy_above_hull_meV_per_atom": 0, "magnetic_order": "none"}, "notes_on_the_results": {"notes": ["Within 1.5 eV of the Fermi level the density of states, per eV and atom and averaged over about 0.1 eV, is highest (3.26) at −1.35 eV. It stays above half of that from −2.98 to −0.88 eV, which reaches beyond those 1.5 eV. Within 1.5 eV of the Fermi level it is lowest (0.21) at −0.10 eV."]}, "run_times": {"this_property": ["Our DFT code, r²SCAN single point with density of states (16 atoms, 300 k-points, 1,620-point k-mesh for the density of states): 34 s on 16 vCPUs (AMD EPYC)."]}}